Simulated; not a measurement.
{"formula": "YRh12B6", "space_group": "R-3m", "property": "relaxed structure and formation energy", "method": {"name": "r²SCAN", "program": "dft", "known_error": "On alloys and other crystals with few anions or none in our tests, it missed measured formation enthalpies by 0.05 eV per atom and volumes by 1.5% on average. Its competing phases and elements may have used any of our builds. Put on one zero, their energies agreed within 0.13 meV per atom in nine of ten, but about one magnetic run in fifty ended in another state."}, "notes": ["A learned potential took the relaxation's first steps, and DFT finished it. No distortion of lower symmetry was looked for, except any that an order of spins or orbitals brings, so the crystal may be unstable against one.", "The hull is built from a list of measured and predicted phases of these elements, in the same method. Most of those were relaxed by a learned potential and then loosely by DFT, which in a few left the potential's cell as it was.", "In our tests the cohesive energies of 22 transition metals missed by 0.4 eV per atom on average, and a compound carries its elements' errors in proportion.", "The states at the Fermi level are averaged over about 0.1 eV.", "A label such as Rh1 counts that element's sites, in the structure's order.", "The formation energy is relative to hcp Y (ferromagnetic in r²SCAN, unlike the real metal; the moments lower that metal by about 40 meV per Y atom), fcc Rh and α-rhombohedral B.", "Our list of phases has no other structure of this formula, so none was compared."], "structure": {"cell": {"a": 10.152, "c": 7.956}, "sites": [["Y", "3a", 0, 0, 0], ["Rh", "18g", 0.3663, 0, 0.5], ["Rh", "18h", 0.0878, 0.9122, 0.3614], ["B", "18h", 0.1459, 0.8541, 0.6208]], "relaxed_in": "r²SCAN", "before_relaxation": {"source": "a calculated one from the Alexandria database", "space_group": "R-3m", "cell": {"a": 10.245, "c": 8.012}, "sites": [["Y", "3a", 0, 0, 0], ["Rh", "18g", 0.3668, 0, 0.5], ["Rh", "18h", 0.0878, 0.9122, 0.3609], ["B", "18h", 0.1456, 0.8544, 0.6198]]}}, "values": {"formation_energy_eV_per_atom": -0.41, "energy_above_hull_meV_per_atom": 56, "cohesive_energy_eV_per_atom": 6.02, "band_gap_eV": 0.0, "states_at_fermi_level_per_eV_per_atom": 0.73, "unenhanced_sommerfeld_coefficient_mJ_per_K2_per_mol_of_atoms": 1.73, "density_g_per_cm3": 9.74, "volume_Å3_per_atom": 12.46, "magnetic_order": "none", "dimensions_of_bonding": 3, "is_polar": false, "nearest_neighbours_Å": {"Rh–B": 2.19, "Y–Rh": 3.26}, "neighbours": {"Y": "18 Rh (6 at 3.26 and 12 at 3.49 Å) and 6 B at 3.32 Å [6 more B at 3.96 Å]", "Rh1": "4 B (2 at 2.19 and 2 at 2.20 Å), 7 Rh (2 at 2.66, 3 at 2.71 and 2 at 2.74 Å) and 2 Y at 3.49 Å", "Rh2": "3 B (2 at 2.24 and 1 at 2.30 Å), 9 Rh at 2.66 to 2.81 Å and 1 Y at 3.26 Å [1 more B at 3.06 Å]", "B": "7 Rh at 2.19 to 2.30 Å and 1 Y at 3.32 Å [BRh₇Y square antiprism]"}, "lowest_mixture_of_other_formulas": [{"formula": "Rh2B", "space_group": "P2_1/m", "share_of_atoms": 0.474, "formation_energy_eV_per_atom": -0.316, "structure_is_from": "our own calculations"}, {"formula": "Rh3B2", "space_group": "P6_3/mmc", "share_of_atoms": 0.263, "formation_energy_eV_per_atom": -0.376, "structure_is_from": "our own calculations"}, {"formula": "YRh3B", "space_group": "Pm-3m", "share_of_atoms": 0.263, "formation_energy_eV_per_atom": -0.828, "structure_is_from": "the Materials Project"}], "energy_above_that_mixture_meV_per_atom": 56}, "notes_on_the_results": {"notes": ["The relaxed crystal is itself among the listed phases, one built by analogy with a form of YCo₁₂B₆.", "No lower state came from starting with parallel or opposed spins."]}, "run_times": {"relaxation_and_ground_state": ["The learned potential PET-MAD, first guess at the structure, which DFT may not use (19 atoms): 10 s on 4 vCPUs (AMD EPYC).", "r²SCAN single point, 3 runs (19 atoms): from 17 s (160 k-points, light settings) to 33 s (54 k-points, spin-polarised) on 4 vCPUs (Intel Xeon), summing to 69 s.", "r²SCAN single point, 9 runs: from 10 s to 36 s (both of those: 19 atoms, 175 k-points, spin-polarised, light settings) on 16 vCPUs (Intel Xeon), summing to 3.2 min.", "r²SCAN relaxation (19 atoms, 176 k-points, 6 steps): 19 s on 16 vCPUs (Intel Xeon).", "r²SCAN single point with band energies (19 atoms, 6×6×6 k-mesh, bands at 116 k-points): 16 s on 16 vCPUs (Intel Xeon).", "Together these used 66 vCPU-minutes."]}}